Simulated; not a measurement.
{"fragment": "Mo((CH3)3CN)2(N(CH3)2)2", "formula": "MoC12H30N4", "covered_by": "CO*, 16 in the cell, or 9.1 a nm²", "face": "Mo(110)", "about": "Part of a network of reactions for the thermal atomic layer deposition of Mo on itself. The slab was cut from the crystal at rev-vdW-DF2's lattice (a = 3.149 Å), and is 6.7 Å thick, with its lowest 50% of atoms held. In rev-vdW-DF2's tests of this slab with Cl, CO and an adatom, a finer k-mesh than the energies' moved an energy of adsorption by up to 0.03 eV (1.5%), a wider cell (where the site was the same) by 0.02 eV (0.8%), and more held layers by 0.02 eV (0.9%), where the percentages are of those energies' mean size. ", "method": "Plane-wave PAW DFT in our DFT code. rev-vdW-DF2 made the structures and vibrations, from starts that learned potentials proposed, and r²SCAN+rVV10, optB88-vdW and RPBE are single points on those structures. optB88-vdW is close kin to rev-vdW-DF2, so their agreement shows little. RPBE has no dispersion, so it binds large fragments too weakly, to the slab and to each other. A star marks what is adsorbed. Energies are electronic, with no zero-point energy unless they say so. PET-MAD ran with D3 dispersion. The slab is Mo100, with its lowest 50 atoms held, in a cell of 1.75 nm² by 30 Å, with a dipole correction. Its k-mesh is 2×2 shifted for structures and 3×3 for energies, which are extrapolated from a Gaussian smearing of 0.2 eV. Each energy had a search for lower electronic states. rev-vdW-DF2's also tested for a magnet, and the other methods have spin only where it found one. In a bond or a structure the slab's atoms are marked (s) and the layer's (l), and z is from the slab's highest atom under the layer alone. Atoms count as bonded within 1.22 times the sum of their covalent radii plus 0.1 Å, and hollows of different stacking aren't told apart. Wavenumbers are with the slab held still, so by the reduced mass the stretch of a bond to one of its atoms is too low, by up to about half where that atom is much the lighter. The layer is held still too, so the stretch of a heavy atom's bond to one of its light atoms can be several times too low. The layer's copies are spectators, and whatever the equation names is added to them. Every structure has that same count, which stay whole on the slab but are arranged anew, and its energy is taken against the layer alone, as its own search arranged it, which needn't be the lowest way. What is added can squeeze the spectators into the rest of a small cell, which can cost more than on a wide face at this coverage. Only a metal atom that is added, bare or in a complex, may bond to spectators, and not if one of its ligands is their like. Any other bond to one counts as another species, and so as another step. Whether such a layer would form, or last at a process's temperature, isn't tested here.", "the_layer_alone_in_rev-vdW-DF2": {"copies_by_their_bonds": {"C to 1 Mo": 5, "C to 3 Mo": 4, "C to 2 Mo": 3, "C to 2 Mo; O to 1 Mo": 2, "C to 3 Mo; O to 1 Mo": 1, "C to 4 Mo; O to 2 Mo": 1}}, "known_errors": ["Against 9 binding energies of H, O and small molecules on Ru, Rh and Ir, derived from measurements, the mean absolute error was 0.33 eV (29% of the mean size) in rev-vdW-DF2, 0.49 (43%) in r²SCAN+rVV10, 0.33 (29%) in optB88-vdW and 0.29 (25%) in RPBE. In rev-vdW-DF2, all of them were too strong. RPBE's error is mostly that of NH₃ and two alkanes, which it binds too weakly or not at all. In rev-vdW-DF2, 7 differences between them of over 0.2 eV (0.61 on average) were 25% off, and 100% had the right sign. So rev-vdW-DF2 missed our pass mark (0.2 eV and 25%, with differences under 50% off and 85% right in sign). Trends between faces are barely tested. No measured case had a halogen, a precursor or a large ligand, or was on Mo or a compound.", "In all 26 whole reactions that were checked against tabulated enthalpies (of metal halides, carbonyls and RuO₄), all four methods put the way from the gaseous precursor to the film too far uphill, by a mean 1.6 to 1.9 eV a molecule (47% to 57% of the mean size). Their spread doesn't show this error, and how it's shared among the steps is unknown.", "That check is of clean faces. Among spectators only two values were checked, water's binding among O on Ru and CO's barrier to burning among O on Rh (with 0.44 of a layer, against the measured 0.5), and the mean absolute error was 0.18 eV (20% of the mean size) in rev-vdW-DF2, 0.33 (37%) in r²SCAN+rVV10, 0.18 (21%) in optB88-vdW and 0.27 (30%) in RPBE. These are too few for a pass.", "A lower arrangement may exist. A fragment that is no step's reactant has seldom had such a start.", "Of 161 random states and tops on covered faces, a search twice as long from another seed found one lower by over 0.1 eV for 29 (18%), by 1.12 eV at most, and only a higher one for 25. It found one for 1 of the 2 that had none.", "In 14 random cases with no spin in the narrower cells, VASP's r²SCAN+rVV10 gave the saddles' heights over their two ends within 0.008 eV of this program's on average (1.0% of their mean size), and 0.04 eV at worst."], "search": "The learned potential PET-MAD relaxed 56 starts, and then 96 changes to the lowest. The starts brought the free molecule down onto the layer or into a hole in it, or took its poses from the clean face, so a lower form may lie behind a barrier. Some were set aside, as two spectators came within bonding distance (4 starts); it bonded to a spectator (4 starts); it broke up (2 starts). Another learned potential relaxed the lowest again. DFT relaxed 5 of the proposed structures. The given state is from one that was taken from the path of a step.", "reaction": "Mo((CH3)3CN)2(N(CH3)2)2(g) → Mo((CH3)3CN)2(N(CH3)2)2*", "its_energy_eV": {"covered": {"rev-vdW-DF2": -1.23, "r²SCAN+rVV10": -1.45, "optB88-vdW": -1.43, "RPBE": 1.94, "range": "3.39 eV, 224% of their mean size (0.22 eV without RPBE)", "signs": "differ, but only by RPBE's"}, "clean": {"rev-vdW-DF2": -4.68, "r²SCAN+rVV10": -5.28, "optB88-vdW": -4.69, "RPBE": -0.43}}, "rise_from_the_clean_face_eV": {"rev-vdW-DF2": 3.45, "r²SCAN+rVV10": 3.83, "optB88-vdW": 3.26, "RPBE": 2.37, "range": "1.46 eV, 45% of their mean size (0.57 eV without RPBE)", "signs": "agree"}, "in_rev-vdW-DF2": {"bonded": "H to 1 Mo (×2); N to 1 Mo; C to 1 Mo; Mo to a spectator's O", "bonded_on_the_clean_face": "Mo to 4 Mo; N to 1 Mo (×4)", "bonds_to_the_slab_Å": {"H41–Mo(s)": [2.07], "N43–Mo(s)": [2.26], "C44–Mo(s)": [2.66], "H47–Mo(s)": [2.02]}, "own_bonds_Å": {"C2–C6": 1.54, "C6–C7": 1.54, "C6–C11": 1.54, "Mo1–N15": 1.76, "C6–N15": 1.45, "C16–C20": 1.54, "C20–C21": 1.54, "C20–C25": 1.54, "Mo1–N29": 1.76, "C20–N29": 1.45, "Mo1–N34": 1.97, "C30–N34": 1.45, "N34–C35": 1.45, "C39–H41": 1.15, "Mo1–N43": 2.54, "C39–N43": 1.46, "N43–C44": 1.46, "C44–H47": 1.16}, "bader_charge_e": 0.48, "bader_charges_e": {"Mo1": 2.15, "C2": 0.03, "C6": 0.38, "C7": 0.03, "C11": 0.03, "N15": -1.01, "C16": 0.03, "C20": 0.38, "C21": 0.03, "C25": 0.03, "N29": -1.0, "C30": 0.35, "N34": -1.01, "C35": 0.33, "C39": 0.3, "N43": -1.07, "C44": 0.24}, "work_function_eV": {"the_layer_alone": 6.41, "with_it": 5.02}, "wavenumbers_cm-1": "35 37 41 45 66 74 80 82 93 104 105 121 137 139 169 182 187 190 208 210 214 227 231 245 246 260 265 270 279 292 306 319 321 344 354 362 366 370 399 450 458 496 508 520 532 540 572 574 591 786 787 891 893 895 898 899 928 933 947 971 1003 1005 1007 1009 1022 1031 1042 1048 1089 1100 1102 1125 1153 1169 1173 1179 1185 1190 1197 1209 1225 1282 1317 1336 1337 1342 1345 1367 1373 1375 1379 1392 1401 1415 1419 1422 1424 1427 1429 1432 1435 1436 1440 1442 1445 1448 1449 1451 1463 1465 1528 2309 2449 2870 2882 2913 2933 2943 2944 2946 2948 2948 2951 2952 2958 3008 3014 3014 3015 3018 3022 3023 3027 3030 3030 3036 3041 3042 3049 3054 3073", "to_the_nearest_spectators_Å": ["Mo1–O(l) 2.18", "H41–C(l) 2.42", "H4–O(l) 2.43"], "structure_Å": "Mo1 0.00 0.00 4.13; C2 -1.12 -3.83 5.12; H3 -1.12 -4.70 5.79; H4 -0.93 -4.18 4.10; H5 -2.12 -3.37 5.13; C6 -0.04 -2.83 5.56; C7 -0.30 -2.37 7.01; H8 0.47 -1.65 7.34; H9 -0.27 -3.24 7.68; H10 -1.28 -1.90 7.10; C11 1.35 -3.50 5.48; H12 2.15 -2.79 5.70; H13 1.52 -3.95 4.49; H14 1.40 -4.32 6.22; N15 -0.09 -1.66 4.71; C16 3.02 2.43 5.54; H17 2.40 3.25 5.16; H18 3.68 2.10 4.73; H19 3.65 2.82 6.36; C20 2.15 1.27 6.05; C21 3.04 0.09 6.47; H22 2.43 -0.75 6.84; H23 3.73 0.40 7.27; H24 3.64 -0.27 5.62; C25 1.30 1.74 7.25; H26 1.97 2.01 8.09; H27 0.62 0.94 7.58; H28 0.71 2.62 6.98; N29 1.24 0.89 5.00; C30 -2.78 -0.08 5.45; H31 -2.93 0.06 6.54; H32 -2.65 -1.14 5.23; H33 -3.69 0.27 4.93; N34 -1.62 0.68 5.01; C35 -1.77 2.11 5.27; H36 -1.89 2.29 6.35; H37 -2.67 2.50 4.76; H38 -0.90 2.67 4.91; C39 2.77 0.12 2.52; H40 2.68 1.21 2.48; H41 3.62 -0.26 1.86; H42 3.15 -0.17 3.52; N43 1.53 -0.57 2.18; C44 1.76 -1.99 2.37; H45 2.21 -2.21 3.36; H46 0.85 -2.59 2.27; H47 2.63 -2.39 1.72; Mo(s) 3.86 0.00 -0.19; Mo(s) 1.15 -0.05 0.01; Mo(s) 2.06 -2.56 -0.21; O(l) -0.66 1.31 2.52; C(l) 5.73 0.89 1.55; O(l) -2.04 -4.62 1.98"}, "notes": ["Mo((CH3)3CN)2(N(CH3)2)2* is bound differently on the clean face (Mo to 4 Mo; N to 1 Mo (×4)), so the two faces' values are of unlike states."], "run_times": ["a search for a fragment's layers with the learned potential PET-MAD (166 atoms): 9,360 s on 16 vCPUs (AMD EPYC).", "anneals by molecular dynamics, and relaxations with a learned potential, and not DFT (132 atoms): 78 s on one shared H100.", "relaxations with a learned potential, and not DFT, 2 runs (132 to 179 atoms): 2 to 4 s each on one shared H100.", "rev-vdW-DF2 relaxation of a slab in our DFT code, 9 runs (132 to 179 atoms): 332 to 6,258 s each on 16 vCPUs (AMD EPYC, Intel Xeon).", "rev-vdW-DF2 single point on a slab in our DFT code, with a search for lower electronic states, 2 runs (132 atoms): 73 to 453 s each on 16 vCPUs (AMD EPYC).", "a search for a fragment's poses with the learned potential PET-MAD (147 atoms): 1,526 s on 16 vCPUs (AMD EPYC).", "a search for a fragment's poses among spectators with the learned potential PET-MAD (179 atoms): 2,380 s on 16 vCPUs (AMD EPYC).", "a run of our DFT code that needed more memory, 2 runs (132 to 179 atoms): 282 to 418 s each on 16 vCPUs (Intel Xeon).", "rev-vdW-DF2 single point on a slab in our DFT code, with a search for lower electronic states, 2 runs (132 to 179 atoms): 299 to 362 s each on 32 vCPUs (AMD EPYC).", "r²SCAN+rVV10 single point on a slab in our DFT code, with a search for lower electronic states, 2 runs (132 to 179 atoms): 376 to 453 s each on 16 vCPUs (AMD EPYC).", "optB88-vdW single point on a slab in our DFT code, with a search for lower electronic states, 2 runs (132 to 179 atoms): 128 to 288 s each on 16 vCPUs (AMD EPYC, Intel Xeon).", "RPBE single point on a slab in our DFT code, with a search for lower electronic states, 2 runs (132 to 179 atoms): 118 to 250 s each on 16 vCPUs (AMD EPYC, Intel Xeon).", "rev-vdW-DF2 force constants of an adsorbate by finite differences in our DFT code, 8 runs (179 atoms): 1,462 to 7,777 s each on 16 vCPUs (AMD EPYC, Intel Xeon)."]}